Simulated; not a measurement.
{"series": "The ions of M(NtBu)Br2, in the gas", "what_changes": "the central atom, M", "about": "These values are gathered from the members' own records, and the series may have further members that aren't given here. A pair of members is compared in the methods that have both. The methods disagree on it if two put it in opposite orders, each by more than any stated margin, and it's otherwise too close to tell if one is within that margin. Signs are counted likewise. A percentage is null where the mean size is within the margin. Agreement between methods doesn't show that they're right.", "quantities": [{"quantity": "the vertical ionisation energy, in eV", "methods_and_checks": ["Single points in PySCF, in a triple-zeta basis with diffuse functions (quadruple zeta for CCSD(T)), on ωB97X-D3(BJ) structures, with a shared spin–orbit shift and, unless the value is vertical, zero-point energy. A member may never have been made. The check that follows covers only the members that are marked as within it. On 24 measured vertical ionisation energies of transition metals' compounds (d⁰ and d¹⁰ halides and oxides, metallocenes and two carbonyls), ωB97M-V is off by a mean of 0.22 eV (2.3%), which passes the limit of 5% that was set beforehand, as do its trends."], "members": [{"member": "Nb(NtBu)Br2", "ωB97M-V": 7.96, "PBE0-D3(BJ)": 7.85, "r²SCAN-D4": 7.78, "B2GP-PLYP-D3(BJ)": 7.71}, {"member": "Ta(NtBu)Br2", "ωB97M-V": 8.01, "PBE0-D3(BJ)": 7.95, "r²SCAN-D4": 7.98, "B2GP-PLYP-D3(BJ)": 7.84}, {"member": "Mo(NtBu)Br2", "note": "In the reference determinant of B2GP-PLYP-D3(BJ), Mo(NtBu)Br2⁺ at the neutral's structure is a mixture of spins (⟨S²⟩ is 0.97, against 0.75 for a pure doublet), which makes B2GP-PLYP-D3(BJ) less sure.", "ωB97M-V": 8.18, "PBE0-D3(BJ)": 7.97, "r²SCAN-D4": 7.71, "B2GP-PLYP-D3(BJ)": 7.88}], "agreement": {"margin": 0.05, "all methods": {"on_each_member's_sign": {"agree": 3, "disagree": 0}, "on_each_pair's_order": {"agree": 0, "disagree": 2, "too_close_to_tell": 1}}, "PBE0-D3(BJ) against ωB97M-V": {"on_each_member's_sign": {"agree": 3, "disagree": 0}, "on_each_pair's_order": {"agree": 1, "disagree": 0, "too_close_to_tell": 2}, "mean_difference": -0.127, "mean_absolute_difference_as_percent_of_the_mean_size": 1.6, "mean_absolute_difference_in_changes_between_members_as_percent_of_their_mean_size": 68.2}, "r²SCAN-D4 against ωB97M-V": {"on_each_member's_sign": {"agree": 3, "disagree": 0}, "on_each_pair's_order": {"agree": 0, "disagree": 2, "too_close_to_tell": 1}, "mean_difference": -0.227, "mean_absolute_difference_as_percent_of_the_mean_size": 2.8, "mean_absolute_difference_in_changes_between_members_as_percent_of_their_mean_size": 200.0}, "B2GP-PLYP-D3(BJ) against ωB97M-V": {"on_each_member's_sign": {"agree": 3, "disagree": 0}, "on_each_pair's_order": {"agree": 1, "disagree": 0, "too_close_to_tell": 2}, "mean_difference": -0.24, "mean_absolute_difference_as_percent_of_the_mean_size": 3.0, "mean_absolute_difference_in_changes_between_members_as_percent_of_their_mean_size": 59.1}}}, {"quantity": "the adiabatic ionisation energy, in eV", "methods_and_checks": ["Single points in PySCF, in a triple-zeta basis with diffuse functions (quadruple zeta for CCSD(T)), on ωB97X-D3(BJ) structures, with a shared spin–orbit shift and, unless the value is vertical, zero-point energy. A member may never have been made. Each ion has the lowest form that any start reached. Other isomers weren't searched for, and may lie lower. The check that follows covers only the members that are marked as within it. On 23 measured adiabatic ionisation energies of transition metals' compounds (small oxides, carbonyls, Cp compounds and three monofluorides), ωB97M-V is off by a mean of 0.22 eV (2.9%), which passes the limit of 5% that was set beforehand, as do its trends."], "members": [{"member": "Nb(NtBu)Br2", "ωB97M-V": 7.59, "PBE0-D3(BJ)": 7.43, "r²SCAN-D4": 7.38, "B2GP-PLYP-D3(BJ)": 7.28}, {"member": "Ta(NtBu)Br2", "ωB97M-V": 7.63, "PBE0-D3(BJ)": 7.49, "r²SCAN-D4": 7.5, "B2GP-PLYP-D3(BJ)": 7.38}, {"member": "Mo(NtBu)Br2", "ωB97M-V": 7.9, "PBE0-D3(BJ)": 7.72, "r²SCAN-D4": 7.52, "B2GP-PLYP-D3(BJ)": 7.54}], "agreement": {"margin": 0.05, "all methods": {"on_each_member's_sign": {"agree": 3, "disagree": 0}, "on_each_pair's_order": {"agree": 1, "disagree": 0, "too_close_to_tell": 2}}, "PBE0-D3(BJ) against ωB97M-V": {"on_each_member's_sign": {"agree": 3, "disagree": 0}, "on_each_pair's_order": {"agree": 2, "disagree": 0, "too_close_to_tell": 1}, "mean_difference": -0.16, "mean_absolute_difference_as_percent_of_the_mean_size": 2.1, "mean_absolute_difference_in_changes_between_members_as_percent_of_their_mean_size": 12.9}, "r²SCAN-D4 against ωB97M-V": {"on_each_member's_sign": {"agree": 3, "disagree": 0}, "on_each_pair's_order": {"agree": 1, "disagree": 0, "too_close_to_tell": 2}, "mean_difference": -0.24, "mean_absolute_difference_as_percent_of_the_mean_size": 3.1, "mean_absolute_difference_in_changes_between_members_as_percent_of_their_mean_size": 80.6}, "B2GP-PLYP-D3(BJ) against ωB97M-V": {"on_each_member's_sign": {"agree": 3, "disagree": 0}, "on_each_pair's_order": {"agree": 2, "disagree": 0, "too_close_to_tell": 1}, "mean_difference": -0.307, "mean_absolute_difference_as_percent_of_the_mean_size": 4.0, "mean_absolute_difference_in_changes_between_members_as_percent_of_their_mean_size": 35.5}}}, {"quantity": "the adiabatic electron affinity, in eV", "methods_and_checks": ["Single points in PySCF, in a triple-zeta basis with diffuse functions (quadruple zeta for CCSD(T)), on ωB97X-D3(BJ) structures, with a shared spin–orbit shift and, unless the value is vertical, zero-point energy. A member may never have been made. Each ion has the lowest form that any start reached. Other isomers weren't searched for, and may lie lower. The check that follows covers only the members that are marked as within it. On 36 measured adiabatic electron affinities of transition metals' compounds (mostly oxides and carbonyls, with only two halides), ωB97M-V is off by a mean of 0.20 eV (9.8%), which passes the limit of 12% that was set beforehand, as do its trends."], "members": [{"member": "Nb(NtBu)Br2", "ωB97M-V": 1.86, "PBE0-D3(BJ)": 1.79, "r²SCAN-D4": 1.71, "B2GP-PLYP-D3(BJ)": 1.62}, {"member": "Ta(NtBu)Br2", "note": "The triplet of Ta(NtBu)Br2⁻ lies too close to its singlet to be sure of its spin. In ωB97M-V, Ta(NtBu)Br2⁻ is a mixture of spins (⟨S²⟩ is 0.21, against 0.00 for a pure singlet), and no energy is corrected for that.", "ωB97M-V": 1.56, "PBE0-D3(BJ)": 1.41, "r²SCAN-D4": 1.43, "B2GP-PLYP-D3(BJ)": 1.41}, {"member": "Mo(NtBu)Br2", "note": "The methods disagree on the spin of Mo(NtBu)Br2⁻: the doublet is lower in B2GP-PLYP-D3(BJ), by up to 0.13 eV. The relaxed Mo(NtBu)Br2⁻ is taken as the quartet in every method.", "ωB97M-V": 1.7, "PBE0-D3(BJ)": 1.58, "r²SCAN-D4": 1.54, "B2GP-PLYP-D3(BJ)": 1.49}], "agreement": {"margin": 0.05, "all methods": {"on_each_member's_sign": {"agree": 3, "disagree": 0}, "on_each_pair's_order": {"agree": 3, "disagree": 0}}, "PBE0-D3(BJ) against ωB97M-V": {"on_each_member's_sign": {"agree": 3, "disagree": 0}, "on_each_pair's_order": {"agree": 3, "disagree": 0}, "mean_difference": -0.113, "mean_absolute_difference_as_percent_of_the_mean_size": 6.6, "mean_absolute_difference_in_changes_between_members_as_percent_of_their_mean_size": 26.7}, "r²SCAN-D4 against ωB97M-V": {"on_each_member's_sign": {"agree": 3, "disagree": 0}, "on_each_pair's_order": {"agree": 3, "disagree": 0}, "mean_difference": -0.147, "mean_absolute_difference_as_percent_of_the_mean_size": 8.6, "mean_absolute_difference_in_changes_between_members_as_percent_of_their_mean_size": 10.0}, "B2GP-PLYP-D3(BJ) against ωB97M-V": {"on_each_member's_sign": {"agree": 3, "disagree": 0}, "on_each_pair's_order": {"agree": 3, "disagree": 0}, "mean_difference": -0.2, "mean_absolute_difference_as_percent_of_the_mean_size": 11.7, "mean_absolute_difference_in_changes_between_members_as_percent_of_their_mean_size": 30.0}}}, {"quantity": "the peak of the total cross section for ionisation by electrons, in Å²", "methods_and_checks": ["The binary-encounter-Bethe (BEB) model, on PySCF's Hartree–Fock orbitals with its threshold moved to DFT's ionisation energy, or on G₀W₀'s levels from ωB97X-D3(BJ). Both have core potentials beyond Ne. On 1 measured peak cross section of a transition metal's compound, BEB on Hartree–Fock's levels is off by 0.30 Å² (2.0%), but that is too few to judge."], "members": [{"member": "Nb(NtBu)Br2", "BEB on Hartree–Fock's levels": 24.3, "BEB on G₀W₀'s levels": 27.2}, {"member": "Ta(NtBu)Br2", "BEB on Hartree–Fock's levels": 24.1, "BEB on G₀W₀'s levels": 27.3}, {"member": "Mo(NtBu)Br2", "BEB on Hartree–Fock's levels": 23.6, "BEB on G₀W₀'s levels": 27.3}], "agreement": {"BEB on G₀W₀'s levels against BEB on Hartree–Fock's levels": {"on_each_member's_sign": {"agree": 3, "disagree": 0}, "on_each_pair's_order": {"agree": 0, "disagree": 2, "too_close_to_tell": 1}, "mean_difference": 3.27, "mean_absolute_difference_as_percent_of_the_mean_size": 13.6, "mean_absolute_difference_in_changes_between_members_as_percent_of_their_mean_size": 114.3}}}, {"quantity": "the mean static electronic polarisability, in Å³", "methods_and_checks": ["ωB97M-V without its VV10 term, in PySCF, with all electrons in x2c-TZVPPall and diffuse functions. The polarisability is the electronic part alone, from the dipole in small static fields. The check that follows covers only the members that are marked as within it. On 16 measured polarisabilities (of hydrides, halides, three metallocenes and OsO4), ωB97M-V is off by a mean of 0.31 Å³ (3.6%), which passes the limit of 6% that was set beforehand, as do its trends."], "members": [{"member": "Nb(NtBu)Br2", "ωB97M-V": 22.0}, {"member": "Ta(NtBu)Br2", "ωB97M-V": 21.7}, {"member": "Mo(NtBu)Br2", "ωB97M-V": 22.0}]}]}